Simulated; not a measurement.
{"formula": "PbErInCl6", "space_group": "P-31c", "property": "orbital make-up of the electronic states", "method": {"name": "r²SCAN+rVV10, with Löwdin's projections of the states", "program": "our DFT code", "known_error": "In our tests on 61 crystals, our DFT code and VASP agreed within 0.05 eV on a centre and 1 point on a share nine times in ten, but another choice of orbitals often changes a share by 10 to 60% of itself, and typically moves a centre by 0.1 eV, or by 0.3 for an early metal's d and 0.7 for a metal's p."}, "notes": ["Our DFT code projects the states on free atoms' orbitals, made orthogonal by Löwdin's method, and our own script averages over energy, so counts and shares are approximate.", "A shell's centre is the mean energy of the middle 80% of its filled states, over all its element's atoms, and its marks are the means around their 10% and 90% points. Its count includes its share of the bonds, so a formally empty shell has one too.", "Energies are from the valence-band top, and states are counted down to −17 eV. A shell may have gaps between its marks, so its centre is a mean and needn't be a level. Weight in a distant band can pull a mark far out, and the centre too.", "The shares of the highest filled and the lowest empty state are means over any states that are degenerate with them. Those within 0.3 eV can differ, since a flatter band nearby can outweigh that state.", "The rest of the states lies in shells that aren't named, such as most elements' outer s, or in no orbital, as between the atoms. Most metals' empty p shells aren't projected on, so their neighbours' counts and shares take in part of that weight.", "The d shell of Er is wide enough to take in part of the neighbours' states, so its weight in the filled states can be too high.", "These states are calculated without spin–orbit coupling, which would split In 5p and Pb 6p.", "The remaining notes are on the crystal's structure and ground state.", "Er is calculated as trivalent, with its 4f electrons held in the core, so their moment and levels are left out. Its PAW file is pslibrary's, regenerated with an added f projector that was set by agreement with VASP.", "The gap in r²SCAN+rVV10 is usually too narrow, but the 4f levels that are left out, above all Pr's and Tb's, can really lie inside a wide gap, and make the real one narrower still.", "With spin–orbit coupling a gap in r²SCAN+rVV10 is usually too narrow, so it needn't be nearer the real one than the gap without.", "The ground state's values with spin–orbit coupling are our DFT code's without it, plus the changes that VASP finds in r²SCAN, since our DFT code can't add it with our PAW files that hold 4f electrons in the core."], "caution": "The crystal's structure or ground state is in some doubt; see the notes after the results.", "values": {"filled_shells": {"Pb 6s": {"electrons_per_atom": 2.0, "centre_eV": -6.55, "lower_mark_eV": -8.1, "upper_mark_eV": -1.2}, "Pb 6p": {"electrons_per_atom": 1.2, "centre_eV": null, "lower_mark_eV": null, "upper_mark_eV": -2.5}, "Er 5d": {"electrons_per_atom": 1.7, "centre_eV": null, "lower_mark_eV": null, "upper_mark_eV": -2.0}, "In 5s": {"electrons_per_atom": 2.0, "centre_eV": -1.71, "lower_mark_eV": -4.4, "upper_mark_eV": -0.1}, "In 5p": {"electrons_per_atom": 0.7, "centre_eV": null, "lower_mark_eV": null, "upper_mark_eV": -2.3}, "Cl 3p": {"electrons_per_atom": 5.4, "centre_eV": -2.68, "lower_mark_eV": -3.9, "upper_mark_eV": -1.6}}, "shares_within_0.3_eV_of_the_valence_band_top_percent": {"In 5s": 54, "Cl 3p": 38, "Er 5d": 3, "Pb 6p": 1, "Pb 6s": 1, "the rest": 3}, "shares_within_0.3_eV_of_the_conduction_band_bottom_percent": {"Pb 6p": 52, "In 5p": 22, "Cl 3p": 8, "Er 5d": 7, "the rest": 11}, "shares_of_the_highest_filled_state_percent": {"In 5s": 52, "Cl 3p": 42, "Pb 6p": 3, "the rest": 3}, "shares_of_the_lowest_empty_state_percent": {"Pb 6p": 54, "In 5p": 28, "Cl 3p": 8, "the rest": 10}}, "structure": {"cell": {"a": 7.247, "c": 12.549}, "sites": [["Pb", "2c", "1/3", "2/3", 0.25], ["Er", "2d", "2/3", "1/3", 0.25], ["In", "2b", 0, 0, 0], ["Cl", "12i", 0.0285, 0.3831, 0.6301]], "relaxed_in": "r²SCAN+rVV10", "starting_structure": "a calculated one from the Alexandria database"}, "ground_state": {"method": "r²SCAN+rVV10", "program": "our DFT code", "energy_above_hull_meV_per_atom": 51, "magnetic_order_without_4f_moments": "none"}, "notes_on_the_results": {"notes": ["Part of Pb 6p lies far down, among the s bands, which pull its lower mark down to −14.9 eV, and can pull its centre too, which comes out at −5.04 eV, so neither is given as a value.", "Part of Er 5d lies far down, among the s bands, which pull its lower mark down to −14.8 eV, and can pull its centre too, which comes out at −4.88 eV, so neither is given as a value.", "Part of In 5p lies far down, among the s bands, which pull its lower mark down to −14.9 eV, and can pull its centre too, which comes out at −5.40 eV, so neither is given as a value.", "The remaining notes are on the crystal's structure and ground state.", "The ground state's band edges weren't searched for again with spin–orbit coupling, so its gap with that may be too wide."]}, "run_times": {"this_property": ["Our DFT code, r²SCAN+rVV10 single point with density of states (18 atoms, 48 k-points, 405-point k-mesh for the density of states): 42 s on 16 vCPUs (Intel Xeon)."]}}